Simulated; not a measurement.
{"material": "amorphous Si₉₀Ge₁₀ oxide", "family": "silicate glasses and oxynitrides", "design": {"base": "Si", "second": "Ge", "second_percent": 10, "third": null, "third_percent": 0, "fourth": null, "fourth_percent": 0, "nitrogen": 0}, "nominal_atomic_percent": {"Ge": 3.33, "O": 66.67, "Si": 30.0}, "method": "One cell of this glass, which learned potentials quenched from the melt and DFT then relaxed. One cell's values scatter about the glass's. Springs kept the hot anions from pairing. So fast a quench leaves more disorder than a real glass has, and the composition may really crystallise or unmix. VASP then calculated the cells in r²SCAN+rVV10 at one k-point, without spin. A cell counts as relaxed if no force is over 0.15 eV/Å. A learned potential proposes how the ions follow a strain or a field, and directions in which it slides are pinned. That can leave one cell's modulus a fifth too high. The moduli are Voigt's averages, an upper bound. Neighbours are counted within 1.32 times the cation's usual distance to its three nearest anions, and their means are over the cations. The mean bond length averages each kind of bond's median. The formation energy is from the elements' crystals and molecules, whose runs had their own cutoff and k-meshes, with no correction. The electrons' responses are plain r²SCAN's. The spectrum is of independent electrons on a finer mesh, with the empty bands raised by HSE06's shift. Tauc's line is fitted where α is 30,000 to 100,000 per cm, and no gap is given where it ends well below the cells' lowest transitions. The index is at 633 nm, from ε∞ in a finite field, with that spectrum's dispersion.", "check_against_measurements": {"summary": "Against measurements on dense films and bulk glasses of oxides and oxynitrides, this method's mean error, and its root-mean-square error in a change, were: density 1% low and 5% (45 cases); Young's modulus 18% low and 21% (29 cases); index 1% high and 3% (34 cases); dielectric constant κ 3% low and 37% (76 cases); Tauc gap 13% low and 23% (31 cases, and 1 with no value). Over amorphous materials of all sorts, they were 1% high and 2% for 50 bond lengths, and 1% high and 13% for 53 coordination numbers. No formation energy or thermal conductivity was compared.", "properties": {"density": {"bar": "met", "least_change_taken_as_resolved": "12%"}, "Young's modulus": {"bar": "missed, with an error in a change of 21% (23% among films), against a bar of 11% and 64% for predicting no change", "least_change_taken_as_resolved": "26%"}, "refractive index": {"bar": "missed, with an error in a change of 4.1% among films, against a bar of 3.5% and 19% for predicting no change", "least_change_taken_as_resolved": "7%"}, "dielectric constant κ": {"bar": "missed, with an error in a change of 37% (45% among films), against a bar of 15% and 90% for predicting no change", "least_change_taken_as_resolved": "57%"}, "Tauc gap": {"bar": "missed, with an error in a change of 23%, against a bar of 9% and 39% for predicting no change", "least_change_taken_as_resolved": "26%"}, "mean bond length": {"bar": "missed, with an error in a change of 2.7% among films, against a bar of 2% and 22% for predicting no change", "least_change_taken_as_resolved": "4%"}, "mean coordination number": {"bar": "missed, with an error in a change of 13% (15% among films), against a bar of 10% and 69% for predicting no change", "least_change_taken_as_resolved": "17%"}}}, "atoms_in_the_cell": {"Ge": 4, "O": 68, "Si": 30}, "density_g_per_cm3": 2.292, "youngs_modulus_gpa": 62.058, "mean_coordination": 4.0, "mean_bond_length_angstrom": 1.635, "formation_energy_ev_per_atom": -2.833, "static_dielectric_constant": 3.704, "refractive_index": 1.456, "tauc_gap_ev": 7.029, "bulk_modulus_gpa": 31.548, "shear_modulus_gpa": 26.472, "electronic_dielectric_constant": 2.099, "hse06_gap_between_levels_at_gamma_ev": 6.843, "failures": [], "structure_from_the_learned_potential": {"cubic_cell_side_angstrom": 11.759, "positions_angstrom": {"Ge": [[0.669, 3.284, 6.369], [6.597, 9.252, 1.075], [11.521, 2.534, 0.106], [2.489, 3.911, 2.646]], "O": [[11.092, 10.459, 1.723], [6.745, 1.709, 0.608], [9.495, 9.226, 4.372], [2.357, 7.164, 9.582], [11.354, 8.697, 11.585], [4.773, 7.378, 8.613], [6.984, 0.942, 3.075], [10.443, 5.576, 2.993], [2.227, 2.214, 2.125], [5.655, 3.893, 11.451], [6.46, 0.581, 5.621], [1.983, 9.789, 6.034], [0.54, 0.601, 9.585], [1.981, 2.767, 5.344], [3.643, 5.001, 8.896], [9.308, 4.667, 5.181], [4.466, 8.851, 5.721], [3.068, 1.506, 9.221], [0.963, 4.563, 3.103], [8.831, 0.155, 1.422], [11.157, 3.997, 0.976], [1.441, 2.537, 11.34], [10.172, 8.06, 2.102], [11.367, 10.374, 7.096], [3.705, 4.103, 3.844], [1.482, 9.413, 8.594], [4.449, 6.275, 11.024], [2.996, 4.243, 0.974], [11.577, 7.388, 9.36], [10.818, 6.811, 5.365], [10.503, 3.044, 3.427], [2.842, 9.33, 3.699], [10.496, 2.213, 10.464], [3.994, 11.32, 5.156], [7.352, 7.298, 8.991], [3.872, 4.496, 6.357], [8.691, 11.526, 4.764], [6.983, 9.454, 5.066], [4.458, 2.095, 5.433], [5.618, 7.387, 3.894], [10.847, 2.65, 5.992], [8.821, 10.027, 6.931], [10.361, 11.435, 11.126], [6.039, 5.254, 7.826], [4.042, 1.886, 0.193], [5.617, 1.477, 10.022], [1.121, 7.311, 7.116], [0.742, 4.999, 6.151], [1.046, 2.675, 7.96], [10.017, 9.421, 9.245], [6.366, 10.967, 1.089], [5.439, 5.837, 1.659], [1.487, 7.142, 4.524], [1.769, 0.134, 7.421], [6.463, 7.392, 6.483], [9.86, 0.175, 8.61], [7.101, 8.745, 11.244], [11.247, 1.256, 1.258], [9.285, 7.358, 10.719], [8.392, 2.299, 4.9], [3.263, 6.986, 2.633], [5.022, 2.908, 8.045], [1.0, 8.347, 2.114], [7.049, 6.087, 11.352], [8.553, 6.935, 3.922], [4.794, 0.414, 7.573], [5.118, 8.46, 1.513], [7.746, 8.92, 2.329]], "Si": [[2.097, 7.951, 3.247], [4.894, 0.637, 5.955], [1.213, 10.377, 7.308], [7.678, 7.365, 10.583], [10.707, 0.676, 9.9], [4.876, 7.149, 2.457], [9.777, 6.003, 4.411], [11.215, 4.241, 2.58], [3.797, 6.475, 9.563], [9.757, 3.136, 4.876], [8.976, 8.306, 3.143], [10.0, 10.419, 7.97], [3.327, 9.849, 5.155], [4.621, 1.524, 8.744], [7.613, 0.932, 4.563], [3.498, 3.357, 5.274], [1.207, 7.804, 8.652], [10.368, 11.689, 0.971], [2.697, 2.644, 0.606], [10.543, 8.249, 10.248], [1.606, 1.27, 8.566], [0.617, 6.57, 5.774], [5.895, 8.256, 5.247], [8.486, 10.036, 5.339], [5.542, 2.267, 11.45], [4.652, 4.423, 7.774], [7.252, 0.49, 1.546], [6.182, 6.867, 7.969], [11.385, 8.884, 1.437], [5.614, 5.476, 0.074]]}}, "structure_relaxed_by_dft": {"cubic_cell_side_angstrom": 11.719, "positions_angstrom": {"Ge": [[0.673, 3.265, 6.354], [6.563, 9.222, 1.06], [11.472, 2.542, 0.101], [2.493, 3.93, 2.621]], "O": [[11.057, 10.42, 1.725], [6.744, 1.711, 0.612], [9.478, 9.192, 4.344], [2.36, 7.171, 9.568], [11.337, 8.683, 11.527], [4.766, 7.351, 8.578], [6.925, 0.935, 3.083], [10.413, 5.581, 3.007], [2.204, 2.229, 2.119], [5.64, 3.871, 11.385], [6.457, 0.568, 5.639], [1.972, 9.774, 5.99], [0.513, 0.588, 9.562], [1.979, 2.744, 5.321], [3.625, 4.987, 8.885], [9.286, 4.659, 5.191], [4.448, 8.81, 5.711], [3.05, 1.475, 9.225], [0.972, 4.582, 3.092], [8.789, 0.132, 1.459], [11.118, 4.005, 0.975], [1.432, 2.525, 11.286], [10.124, 8.022, 2.063], [11.311, 10.342, 7.057], [3.713, 4.094, 3.823], [1.478, 9.406, 8.554], [4.45, 6.267, 11.0], [2.998, 4.242, 0.944], [11.541, 7.368, 9.298], [10.774, 6.818, 5.375], [10.478, 3.049, 3.426], [2.857, 9.276, 3.663], [10.434, 2.223, 10.423], [3.999, 11.276, 5.104], [7.349, 7.263, 8.955], [3.844, 4.48, 6.343], [8.674, 11.49, 4.731], [6.955, 9.425, 5.021], [4.462, 2.088, 5.409], [5.595, 7.342, 3.881], [10.812, 2.622, 5.986], [8.77, 9.985, 6.9], [10.283, 11.404, 11.097], [6.02, 5.221, 7.804], [4.037, 1.872, 0.208], [5.606, 1.44, 9.992], [1.161, 7.284, 7.087], [0.726, 4.977, 6.113], [1.055, 2.692, 7.962], [9.973, 9.395, 9.212], [6.315, 10.934, 1.085], [5.441, 5.781, 1.666], [1.483, 7.112, 4.502], [1.741, 0.163, 7.387], [6.462, 7.361, 6.453], [9.798, 0.185, 8.572], [7.088, 8.718, 11.194], [11.197, 1.263, 1.256], [9.274, 7.322, 10.691], [8.354, 2.304, 4.883], [3.247, 6.919, 2.61], [4.977, 2.881, 8.031], [0.997, 8.305, 2.097], [7.045, 6.059, 11.32], [8.506, 6.916, 3.917], [4.749, 0.388, 7.545], [5.098, 8.406, 1.501], [7.711, 8.909, 2.32]], "Si": [[2.094, 7.903, 3.222], [4.882, 0.626, 5.932], [1.198, 10.362, 7.263], [7.67, 7.333, 10.545], [10.637, 0.681, 9.871], [4.861, 7.094, 2.445], [9.738, 6.0, 4.422], [11.182, 4.249, 2.579], [3.789, 6.464, 9.543], [9.727, 3.127, 4.875], [8.942, 8.275, 3.119], [9.946, 10.39, 7.935], [3.32, 9.81, 5.12], [4.595, 1.49, 8.726], [7.584, 0.931, 4.558], [3.494, 3.344, 5.249], [1.221, 7.793, 8.617], [10.321, 11.649, 0.985], [2.686, 2.635, 0.597], [10.518, 8.222, 10.202], [1.588, 1.271, 8.561], [0.619, 6.552, 5.757], [5.877, 8.222, 5.224], [8.459, 10.0, 5.305], [5.533, 2.246, 11.411], [4.626, 4.401, 7.759], [7.214, 0.484, 1.557], [6.176, 6.835, 7.938], [11.348, 8.848, 1.42], [5.609, 5.445, 0.076]]}}, "run_times": ["melt and quench on the learned potential PET-MAD-S 1.6, 6 runs (99 to 102 atoms): 3,213 to 9,575 s each on 4 vCPUs (AMD EPYC, Intel Xeon).", "r²SCAN+rVV10 relaxation in VASP, 6 runs (99 to 102 atoms): 372 to 857 s each on 16 vCPUs (AMD EPYC, Intel Xeon).", "r²SCAN response to a field in VASP, 4 runs (99 to 102 atoms): 857 to 1,928 s each on 16 vCPUs (AMD EPYC, Intel Xeon).", "r²SCAN response to a field in VASP (again, by damped steps, as the Born charges had missed their sum rule), 3 runs (99 to 102 atoms): 2,277 to 3,435 s each on 16 vCPUs (AMD EPYC).", "r²SCAN+rVV10 force constants in VASP, 4 runs (99 to 102 atoms): 1,037 to 1,631 s each on 16 vCPUs (AMD EPYC, Intel Xeon).", "r²SCAN+rVV10 elastic constants in VASP, 6 runs (99 to 102 atoms): 1,456 to 2,350 s each on 16 vCPUs (AMD EPYC, Intel Xeon).", "HSE06 levels in VASP, 4 runs (99 to 102 atoms): 140 to 184 s each on 16 vCPUs (AMD EPYC, Intel Xeon).", "r²SCAN optical spectrum in VASP, 4 runs (99 to 102 atoms): 496 to 664 s each on 16 vCPUs (AMD EPYC, Intel Xeon)."]}